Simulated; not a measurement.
{"subject": "Diffusion of one Y adatom on Al(111)", "series": ["Adatoms on Al(111), in which the adatom changes", "Y adatoms on metals' close-packed faces, in which the substrate's metal changes"], "substrate": "The cell has Al₆₄ and one adatom, in 11.28 × 11.28 Å at 60°, and is 22.4 Å high. It was cut from the fcc crystal (a = 3.990 Å in r²SCAN+rVV10), with close-packed rows along x, and its lowest 32 atoms are held. The clean slab was relaxed in each semilocal method, also from one random shake, which found nothing lower by over 0.02 eV. No other reconstruction was tried, whatever the real face does.", "method": {"r²SCAN+rVV10": "Plane-wave PAW in the DFT code, with a cutoff of 450 eV (the middle of a smooth one), 3 × 3 k-points centred on Γ, Gaussian smearing of 0.15 eV extrapolated to zero, and a dipole correction. Sites and saddles were run without spin, unless a test of each found a lower magnetic state. Each site and saddle is converged to 0.03 eV/Å on DFT's own forces, and each saddle's DFT curvature along its path is negative or nearly zero, unless a doubt says otherwise. Forces had an SCF tolerance of 1e-6 eV an atom, which is looser than the default. Each energy had the default, and the program's search for lower electronic states.", "PBEsol": "Converged in the same way at its own lattice constant (+0.6%), with a cutoff of 420 eV. Its points began at r²SCAN+rVV10's, and it had no search of its own for other sites or paths.", "RPBE": "Converged in the same way at its own lattice constant (+1.9%), with a cutoff of 420 eV. Its points began at r²SCAN+rVV10's, and it had no search of its own for other sites or paths.", "search": "The learned potential PET-MAD-S v1.6.0 and then PET-OMat-S v1.0.0, corrected to this case's 12 r²SCAN+rVV10 points, proposed the structures. From 6 unlike places it found 2 sites and traced 2 paths between sites, and 2 exchanges with one surface atom, of which DFT followed the lowest if it came within about 0.6 eV of the hops. Every energy here is DFT's, but which sites a saddle joins, and the stability of each point in other directions, rest on that corrected potential. An exchange that DFT didn't follow can still end far below the adatom's lowest site.", "left_out": "The energies have no zero-point or thermal part, and no spin–orbit coupling. The cell is neutral, and the surface has no defects but those named."}, "known_errors": ["Against 87 measured barriers on flat faces, mostly of metals, r²SCAN+rVV10's median error is 26% (0.08 eV), more often too high than too low, which misses our mark of 20%. Between cases that share an adatom or a substrate and differ by over 0.1 eV, it has the right order in 169 of 186 pairs, with a mean error of 47% of the mean difference. The measurements have errors too, and those of different laboratories sometimes differ severalfold. On the 67 that all three have, the median errors are 25% in r²SCAN+rVV10, 26% in PBEsol and 19% in RPBE.", "Against 26 measured adsorption energies of metal atoms, nearly all on metals, r²SCAN+rVV10's median error is 26% (0.53 eV; always guessing the measured median gives 15%), and it binds too strongly in 21. That misses our mark of 10%.", "A harder search from other starts, begun on another potential, was made for 24 random cases of this sort. It changed none of 31 barriers by over 0.03 eV, and 2 more had a value in only one of the searches. Rearranged structures are only met by chance, and it met one over 0.1 eV below the usual search's lowest in 1 of those cases. In one its lowest site was 1.6 eV (20%) higher.", "In 15 random cases on flat metals, two more layers with a finer k-mesh and more vacuum changed barriers by a mean of 0.01 eV (2% of their mean size) and at most 0.03 eV, and adsorption energies by a mean of 0.04 eV (1% or less of their mean size) and at most 0.14 eV. In 1 case the larger cell gave no barrier. In one more the two cells' lowest sites were unlike structures, 2.8 eV apart.", "In 11 random cases on flat metals, a wider cell changed barriers by a mean of 0.01 eV (3% of their mean size) and at most 0.07 eV, and adsorption energies by a mean of 0.04 eV (1% of their mean size) and at most 0.11 eV. In one more the two cells' lowest sites were unlike structures, 1.1 eV apart."], "meanings": "An adsorption energy is from the clean slab and the free atom, and is negative where the atom binds. A barrier for hopping is the highest saddle on the lowest route that was found from the adatom's lowest site to a copy of it, less that site's energy. A structure counts as rearranged, and not as a site, if an atom of the slab has left its place, or if the adatom lies over 2 Å below where it would touch the slab from above (by covalent radii).", "energies_eV": {"barrier for hopping, in the easiest direction": {"r²SCAN+rVV10": 0.149, "PBEsol": 0.152, "RPBE": 0.124}, "adsorption energy": {"r²SCAN+rVV10": -3.72, "PBEsol": -4.04, "RPBE": -3.247}}, "agreement_between_methods": ["The barrier for hopping spans 0.028 eV among these 3 methods, or 20% of their mean size.", "The adsorption energy spans 0.793 eV among these 3 methods, or 22% of their mean size.", "They agree on the sign of each energy that more than one of them gives."], "rates_per_second": {"about": "At 25, 100, 250 and 400 °C, for crossing one copy of that saddle from the site that its barrier counts from, by transition-state theory with no tunnelling or recrossing. Every method takes r²SCAN+rVV10's prefactors, which treat the adatom alone, on a held slab, as a quantum harmonic oscillator. The prefactors haven't been checked against measurements, and an error of 0.1 eV in a barrier changes a rate 49-fold at 25 °C and 5.6-fold at 400 °C.", "hopping, in the easiest direction": {"prefactor": "1.6e12, 1.6e12, 1.6e12, 1.6e12 (from vibrations of 1.6, 1.6 and 5.5 THz at the site, and 1.7 and 5.0 THz across the saddle)", "note": "The barrier is under 3 kT from 250 °C in RPBE, and from 400 °C in r²SCAN+rVV10 and PBEsol. The motion is then no longer by separate hops, and the rate is only a scale.", "r²SCAN+rVV10": "4.9e9, 1.6e10, 6.0e10, 1.2e11", "PBEsol": "4.4e9, 1.4e10, 5.6e10, 1.2e11", "RPBE": "1.3e10, 3.4e10, 1.0e11, 1.9e11", "fastest_over_slowest": "3, 2.4, 1.9, 1.6"}}, "routes_in_r²SCAN+rVV10": {"barrier for hopping, in the easiest direction": "Routes of this height span the whole plane. On the corrected potential one of them has 2 moves, of 1.4 and 1.4 Å, and advances by (1.4, -2.5) Å."}, "sites_and_saddles_in_r²SCAN+rVV10": {"lowest site": {"place": "the site atop an atom", "nearest_neighbours_A": "1 Al at 2.63", "height_over_the_clean_slab's_outermost_atom_A": 2.02, "most_displaced_atom_of_the_slab": "Al, by 0.60 Å", "adatom's_Hirshfeld_moment_muB": 0.0, "change_in_the_work_function_eV": -0.91, "atoms_around_the_adatom_A": "Y 0.00 0.00 0.00; Al 0.00 0.00 -2.63; Al -1.38 2.40 -1.85; Al -2.77 0.00 -1.85; Al 1.38 2.40 -1.85; Al -1.38 -2.40 -1.85; Al 2.77 0.00 -1.85; Al 1.39 -2.40 -1.85"}, "saddle of the hop": {"energy_over_the_lowest_site_eV": 0.149, "place": "a bridge", "nearest_neighbours_A": "1 Al at 2.81, 1 Al at 2.82, 1 Al at 3.05, 1 Al at 3.22", "height_over_the_clean_slab's_outermost_atom_A": 2.19, "most_displaced_atom_of_the_slab": "Al, by 0.22 Å", "adatom's_Hirshfeld_moment_muB": 0.0, "change_in_the_work_function_eV": -1.0, "adatom's_rough_share_of_the_motion_along_the_path": 0.72, "atoms_around_the_adatom_A": "Y 0.00 0.00 0.00; Al 0.59 -1.38 -2.37; Al -0.93 1.27 -2.34; Al 1.92 1.15 -2.07; Al -2.21 -1.23 -2.00; Al 3.39 -1.29 -2.13"}}, "clean_surface": {"work_function_eV": {"r²SCAN+rVV10": 4.14, "PBEsol": 4.09, "RPBE": 3.94}}, "free_atom": {"moment_muB": {"r²SCAN+rVV10": 1.0, "PBEsol": 1.0, "RPBE": 1.0}}, "run_times": ["r²SCAN+rVV10 relaxation of a bulk metal in the DFT code (1 atoms): 7 s on 8 vCPUs (AMD EPYC).", "r²SCAN+rVV10 relaxation of a clean slab (64 atoms): 74 s on 16 vCPUs (AMD EPYC).", "search for sites and paths on the learned potential PET-MAD-S v1.6.0 (65 atoms): 258 s on 8 vCPUs (AMD EPYC).", "r²SCAN+rVV10 single points that steer the search in the DFT code, 4 runs (65 atoms): 11 to 17 s each on one H100.", "search for sites and paths on the learned potential PET-OMat-S v1.0.0, corrected to the DFT points so far, 3 runs (65 atoms): 66 to 169 s each on 8 vCPUs (AMD EPYC, Intel Xeon).", "r²SCAN+rVV10 points that settle a minimum, and its search for lower states, in the DFT code, 2 runs (65 atoms): 24 to 35 s each on one H100.", "r²SCAN+rVV10 points that settle a saddle, and its search for lower states, in the DFT code (65 atoms): 24 s on one H100.", "r²SCAN+rVV10 single point of a clean slab, with the search for lower states, in the DFT code (64 atoms): 85 s on 16 vCPUs (AMD EPYC).", "r²SCAN+rVV10 states of a free atom in the DFT code (1 atoms): 132 s on 8 vCPUs (Intel Xeon).", "r²SCAN+rVV10 single points for the adatom's vibrations in the DFT code, 2 runs (65 atoms): 16 to 18 s each on one H100.", "PBEsol relaxation of a bulk metal in the DFT code (1 atoms): 5 s on 8 vCPUs (AMD EPYC).", "PBEsol relaxation of a clean slab, 2 runs (64 atoms): 7 to 40 s each on 16 vCPUs (AMD EPYC).", "PBEsol single point of a clean slab, with the search for lower states, in the DFT code (64 atoms): 60 s on 16 vCPUs (AMD EPYC).", "PBEsol states of a free atom in the DFT code (1 atoms): 35 s on 8 vCPUs (Intel Xeon).", "PBEsol points that settle a minimum, and its search for lower states, in the DFT code, 2 runs (65 atoms): 25 to 31 s each on one H100.", "PBEsol points that settle a saddle, and its search for lower states, in the DFT code (65 atoms): 23 s on one H100.", "RPBE relaxation of a bulk metal in the DFT code (1 atoms): 6 s on 8 vCPUs (AMD EPYC).", "RPBE relaxation of a clean slab, 2 runs (64 atoms): 7 to 44 s each on 16 vCPUs (AMD EPYC).", "RPBE single point of a clean slab, with the search for lower states, in the DFT code (64 atoms): 57 s on 16 vCPUs (AMD EPYC).", "RPBE states of a free atom in the DFT code (1 atoms): 20 s on 8 vCPUs (AMD EPYC).", "RPBE points that settle a minimum, and its search for lower states, in the DFT code, 2 runs (65 atoms): 20 to 31 s each on one H100.", "RPBE points that settle a saddle, and its search for lower states, in the DFT code (65 atoms): 34 s on one H100."]}